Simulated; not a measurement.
{"formula": "C8H5Mn2NO8", "space_group": "P-1", "property": "orbital make-up of the electronic states", "method": {"name": "r²SCAN+rVV10, with Löwdin's projections of the states", "program": "our DFT code", "known_error": "In our tests on 61 crystals, our DFT code and VASP agreed within 0.05 eV on a centre and 1 point on a share nine times in ten, but another choice of orbitals often changes a share by 10 to 60% of itself, and typically moves a centre by 0.1 eV, or by 0.3 for an early metal's d and 0.7 for a metal's p."}, "notes": ["Our DFT code projects the states on free atoms' orbitals, made orthogonal by Löwdin's method, and our own script averages over energy, so counts and shares are approximate.", "A shell's centre is the mean energy of the middle 80% of its filled states, over all its element's atoms, and its marks are the means around their 10% and 90% points. Its count includes its share of the bonds, so a formally empty shell has one too.", "Energies are from the valence-band top, and states are counted down to −12 eV. A shell may have gaps between its marks, so its centre is a mean and needn't be a level. Weight in a distant band can pull a mark far out, and the centre too.", "The shares of the highest filled and the lowest empty state are means over any states that are degenerate with them. Those within 0.3 eV can differ, since a flatter band nearby can outweigh that state.", "The rest of the states lies in shells that aren't named, such as most elements' outer s, or in no orbital, as between the atoms. Most metals' empty p shells aren't projected on, so their neighbours' counts and shares take in part of that weight.", "The remaining notes are on the crystal's structure and ground state.", "Without a U, the gap in r²SCAN+rVV10 of a compound with moments on an open d shell can be several times too narrow.", "r²SCAN+rVV10 can choose the wrong magnetic order, or give one to a crystal that really has none."], "caution": "Some of these results are doubtful; see the notes after them.", "structure": {"cell": {"a": 6.657, "b": 9.028, "c": 9.047, "alpha": 74.58, "beta": 72.44, "gamma": 70.27}, "sites": [["N", "2i", 0.1912, 0.1295, 0.4409], ["H", "2i", 0.2171, 0.5937, 0.0625], ["H", "2i", 0.3088, 0.9147, 0.7845], ["H", "2i", 0.3189, 0.758, 0.3709], ["H", "2i", 0.3557, 0.7834, 0.1133], ["H", "2i", 0.4141, 0.5933, 0.1813], ["Mn", "2i", 0.088, 0.3904, 0.3259], ["Mn", "2i", 0.2039, 0.362, 0.9322], ["C", "2i", 0.1663, 0.2347, 0.6642], ["C", "2i", 0.1997, 0.064, 0.1985], ["C", "2i", 0.2181, 0.0934, 0.5878], ["C", "2i", 0.2319, 0.011, 0.3641], ["C", "2i", 0.2891, 0.9369, 0.6651], ["C", "2i", 0.294, 0.8512, 0.4343], ["C", "2i", 0.3245, 0.8136, 0.5868], ["C", "2i", 0.393, 0.6416, 0.6643], ["O", "2i", 0.0537, 0.3665, 0.5994], ["O", "2i", 0.1239, 0.5236, 0.0894], ["O", "2i", 0.1445, 0.2156, 0.1549], ["O", "2i", 0.2223, 0.9651, 0.1188], ["O", "2i", 0.242, 0.2099, 0.7818], ["O", "2i", 0.2605, 0.5597, 0.6924], ["O", "2i", 0.422, 0.4119, 0.3031], ["O", "2i", 0.4483, 0.6761, 0.0896]], "relaxed_in": "r²SCAN+rVV10", "starting_structure": "a measured one from the Crystallography Open Database"}, "values": {"filled_shells": {"N 2p": {"electrons_per_atom": 3.3, "centre_eV": -6.28, "lower_mark_eV": -10.1, "upper_mark_eV": -3.5}, "H 1s": {"electrons_per_atom": 0.4, "centre_eV": -8.36, "lower_mark_eV": -10.5, "upper_mark_eV": -5.9}, "Mn 3d": {"electrons_per_atom": 5.2, "centre_eV": -2.28, "lower_mark_eV": -5.2, "upper_mark_eV": -0.7}, "C 2p": {"electrons_per_atom": 2.0, "centre_eV": -7.09, "lower_mark_eV": -9.9, "upper_mark_eV": -3.5}, "O 2p": {"electrons_per_atom": 4.8, "centre_eV": -5.56, "lower_mark_eV": -9.4, "upper_mark_eV": -3.0}}, "shares_within_0.3_eV_of_the_valence_band_top_percent": {"Mn 3d": 66, "O 2p": 28, "C 2p": 1, "the rest": 5}, "shares_within_0.3_eV_of_the_conduction_band_bottom_percent": {"C 2p": 58, "N 2p": 20, "O 2p": 15, "Mn 3d": 3, "the rest": 4}, "shares_of_the_highest_filled_state_percent": {"Mn 3d": 63, "O 2p": 32, "C 2p": 1, "the rest": 3}, "shares_of_the_lowest_empty_state_percent": {"C 2p": 58, "N 2p": 19, "O 2p": 16, "Mn 3d": 3, "the rest": 3}}, "ground_state": {"method": "r²SCAN+rVV10", "program": "our DFT code", "energy_above_hull_meV_per_atom": 155, "magnetic_order": "antiferromagnetic"}, "notes_on_the_results": {"notes": ["What a shell has below the lowest energy that is counted, as in the 2s bands of N, O and F, is left out, so its count can be short. That limit may run through a band here, so the marks and centres of N 2p and H 1s may depend on it."]}, "run_times": {"this_property": ["Our DFT code, r²SCAN+rVV10 single point with density of states (96 atoms, 48 k-points, 245-point k-mesh for the density of states, spin-polarised): 12 min on 16 vCPUs (AMD EPYC)."]}}